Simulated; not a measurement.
{"formula": "Li2MnGeCl6", "space_group": "R3", "property": "electric field gradients and quadrupole couplings", "method": {"name": "r²SCAN+U (U = 1.7 eV on Mn)", "program": "dft", "known_error": "In our tests on 74 crystals, none a known magnet or with a U, 83 quadrupole couplings lay typically 10% from the measured ones, but small ones can be far off, and in four salts with nearly degenerate d orbitals Fe's Mössbauer splittings were mostly 1.6 to 3 times too large."}, "notes": ["The gradients are for atoms at rest. Vzz is the tensor's principal value of largest size. A coupling is the size of eQVzz/h, for the isotope's tabulated quadrupole moment Q (Stone, IAEA, INDC(NDS)-0833, 2021). A site's number counts its element's sites in the structure's order.", "The gradients are those of the magnetic state, whose order, uneven filling of the orbitals or slight distortion can give a site a gradient or an asymmetry that the structure's symmetry forbids. Where it makes a site's atoms differ, the largest is given. An NQR line leaves out the hyperfine field of that order, which would split it.", "The remaining notes are on the crystal's structure and ground state.", "In our tests on five chlorides and bromides, the gap in r²SCAN with a U was up to 1.5 eV too narrow.", "r²SCAN+U can choose the wrong magnetic order, or give one to a crystal that really has none."], "structure": {"cell": {"a": 6.452, "c": 17.791}, "sites": [["Li", "3a", 0, 0, 0], ["Li", "3a", 0, 0, 0.4974], ["Mn", "3a", 0, 0, 0.6919], ["Ge", "3a", 0, 0, 0.1932], ["Cl", "9b", 0.0136, 0.6994, 0.5986], ["Cl", "9b", 0.012, 0.3452, 0.7618]], "relaxed_in": "r²SCAN+U (U = 1.7 eV on Mn)", "starting_structure": "a calculated one from the Alexandria database"}, "values": {"sites": {"Li1": {"Vzz_1e21_V_per_m2": 0.019, "asymmetry": 0.0, "isotope": "7Li", "quadrupole_coupling_size_MHz": 0.019, "highest_NQR_line_MHz": 0.009}, "Li2": {"Vzz_1e21_V_per_m2": 0.007, "asymmetry": 0.0, "isotope": "7Li", "quadrupole_coupling_size_MHz": 0.0068, "highest_NQR_line_MHz": 0.0034}, "Mn": {"Vzz_1e21_V_per_m2": 0.24, "asymmetry": 0.0, "isotope": "55Mn", "quadrupole_coupling_size_MHz": 1.95, "highest_NQR_line_MHz": 0.585}, "Ge": {"Vzz_1e21_V_per_m2": 0.37, "asymmetry": 0.09, "isotope": "73Ge", "quadrupole_coupling_size_MHz": 1.74, "highest_NQR_line_MHz": 0.289}, "Cl1": {"Vzz_1e21_V_per_m2": 7.94, "asymmetry": 0.5, "Vzz_axis": "at 67° to its shortest bond (to Li)", "isotope": "35Cl", "quadrupole_coupling_size_MHz": 15.7, "highest_NQR_line_MHz": 8.17}, "Cl2": {"Vzz_1e21_V_per_m2": 7.8, "asymmetry": 0.58, "Vzz_axis": "at 70° to its shortest bond (to Li)", "isotope": "35Cl", "quadrupole_coupling_size_MHz": 15.4, "highest_NQR_line_MHz": 8.13}}}, "ground_state": {"method": "r²SCAN+U", "program": "dft", "energy_above_hull_meV_per_atom": 48, "magnetic_order": "antiferromagnetic"}, "notes_on_the_results": {"notes": ["By Löwdin's projections, Cl1's p orbital along the axis of Vzz holds 1.75 electrons, and the two across it 1.92 each on average; Cl2's p orbital along the axis of Vzz holds 1.78 electrons, and the two across it 1.92 each on average. These counts move charge from anions to cations, so they compare only between sites with like neighbours, and to about 0.03 electron. In our tests an imbalance of under 0.2 electron followed the gradient poorly."]}, "run_times": {"this_property": ["r²SCAN+U single point with electric field gradients (20 atoms, 108 k-points, spin-polarised): 98 s on 16 vCPUs (Intel Xeon).", "r²SCAN+U single point (20 atoms, 108 k-points, spin-polarised): 2.6 min on 16 vCPUs (Intel Xeon).", "Together these used 69 vCPU-minutes."]}}